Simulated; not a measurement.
{"formula": "Sr3Se2S", "space_group": "Immm", "property": "surface energy and band edges", "of": {"face": "(0 0 1)", "termination": "Se, with Sr at 0.09 Å beneath it as cut"}, "method": {"name": "r²SCAN+rVV10 on a slab, with HSE06 for the band edges that are marked so", "program": "dft", "known_error": "In our tests on ten faces, ionisation energies were on average 0.4 eV off in HSE06 and 0.8 in r²SCAN, and up to 1.1 and 1.7 too low (MgO), and seven faces' affinities 0.3 and 0.4 eV off on average, and up to 0.9 and 1.2; the surface energy is untested."}, "notes": ["The band edges are the crystal's own, and leave out the face's states in the gap.", "The cut breaks 14.9 Sr–Se (3.12 Å) bonds per nm², for the two new faces together.", "The slab is bare and stoichiometric. A learned potential (PET-OMat) chose its cut and starting positions, from which r²SCAN+rVV10 relaxed it, with its middle held. A reconstruction may have been missed.", "The remaining notes are on the crystal's structure and ground state.", "The gap in r²SCAN+rVV10 is typically 20 to 30% too narrow, by our tests."], "structure": {"cell": {"a": 4.357, "b": 6.173, "c": 13.086}, "sites": [["Sr", "2a", 0, 0, 0], ["Sr", "4i", 0, 0, 0.3389], ["Se", "4j", 0.5, 0, 0.1677], ["S", "2d", 0.5, 0, 0.5]], "relaxed_in": "r²SCAN+rVV10", "starting_structure": "a calculated one from the Alexandria database", "slab": {"atoms": 18, "thickness_A": 19.6, "surface_cell": {"a": 4.36, "b": 6.17, "gamma": 90.0}}}, "values": {"surface_energy_J_per_m2": 0.91, "ionisation_energy_eV": 5.08, "electron_affinity_eV": 2.46, "ionisation_energy_hse06_eV": 5.37, "electron_affinity_hse06_eV": 2.24, "gap_at_face_eV": 1.96, "filled_surface_states_above_valence_top_eV": 0.67, "tensile_surface_stress_averaged_over_directions_N_per_m": 0.6, "outer_atoms_move_out_from_slab_middle_A": {"Se": 0.0}}, "ground_state": {"method": "r²SCAN+rVV10", "program": "dft", "energy_above_hull_meV_per_atom": 7, "magnetic_order": "none"}, "notes_on_the_results": {"notes": ["Another cut of this face gives 0.83 J/m²."]}, "run_times": {"this_property": ["The learned potential PET-OMat, first guess at the structure, which DFT may not use (6 atoms): 8 s on 4 vCPUs (AMD EPYC).", "The learned potential PET-OMat, screening and relaxations of candidate slabs, 3 runs (at most 128 atoms): from 18 s (1 face) to 86 s (14 faces) on 16 vCPUs (Intel Xeon), summing to 2.1 min.", "r²SCAN+rVV10 relaxation in a fixed cell, 7 runs (cell with vacuum): from 14 s (18 atoms, 12 k-points, 4 steps) to 51 s (42 atoms, 9 k-points, 4 steps) on 16 vCPUs (Intel Xeon), summing to 4.3 min.", "r²SCAN+rVV10 relaxation in a fixed cell (12 atoms, 12 k-points, cell with vacuum, 5 steps): 22 s on 4 vCPUs (Intel Xeon).", "r²SCAN+rVV10 single point, 5 runs (cell with vacuum): from 17 s (30 atoms, 16 k-points) to 50 s (42 atoms, 16 k-points) on 16 vCPUs (Intel Xeon), summing to 3.0 min.", "r²SCAN+rVV10 single point, 11 runs: from 10 s (6 atoms, 80 k-points) to 70 s (24 atoms, 12 k-points, cell with vacuum) on 4 vCPUs (Intel Xeon), summing to 4.7 min.", "r²SCAN+rVV10 single point with band energies, 4 runs (cell with vacuum): from 24 s (18 atoms, 20 k-points, bands at 26 k-points) to 2.1 min (42 atoms, 16 k-points, bands at 15 k-points) on 16 vCPUs (Intel Xeon), summing to 4.2 min.", "r²SCAN+rVV10 single point with band energies (6 atoms, 48 k-points, bands at 1 k-point): 6 s on 4 vCPUs (Intel Xeon).", "HSE06 single point with band energies (6 atoms, 48 k-points, bands at 2 k-points): 21 s on 16 vCPUs (Intel Xeon).", "HSE06 single point, 4 runs (cell with vacuum): from 19 s (12 atoms, 6 k-points) to 73 s (24 atoms, 4 k-points) on 16 vCPUs (Intel Xeon), summing to 2.7 min.", "Together these used 4.8 vCPU-hours.", "These runs were for 4 cuts of its faces together."]}}